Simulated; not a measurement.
{"formula": "MgMnRh4Ga2", "space_group": "P4/mmm", "property": "Bader charges", "method": {"name": "r²SCAN, with Bader's analysis of the density", "program": "our DFT code", "known_error": "In our tests on over 100 crystals, our DFT code's and VASP's mean charges of an element differed by 0.01 e in the median, and by about 0.3 e at most, in perchlorates, where our DFT code's match a calculation with all the electrons."}, "notes": ["Sites are numbered by element in the order of the structure's list, and are given only where an element's atoms differ by 0.05 e or more.", "A Bader charge is not an oxidation state: in a salt it's usually smaller, and in an alloy it also counts how the atoms share the space.", "Our own script averages the atoms' charges, and gives any maximum of the density on a bond between two like atoms of a non-metal or metalloid to those atoms.", "Electrons between the atoms, as in an electride, count as an atom's unless the density has a maximum there.", "The remaining notes are on the crystal's structure and ground state.", "r²SCAN can give a metal moments that are too large, or that the real one lacks, and can choose the wrong order."], "structure": {"cell": {"a": 4.267, "c": 6.04}, "sites": [["Mg", "1a", 0, 0, 0], ["Mn", "1d", 0.5, 0.5, 0.5], ["Rh", "4i", 0, 0.5, 0.2538], ["Ga", "1b", 0, 0, 0.5], ["Ga", "1c", 0.5, 0.5, 0]], "relaxed_in": "r²SCAN", "starting_structure": "a calculated one from the Open Quantum Materials Database"}, "values": {"mean_charges_e": {"Mg": 1.61, "Mn": 0.88, "Rh": -0.87, "Ga": 0.49}, "charges_of_unlike_sites_e": {"Ga1": 0.55, "Ga2": 0.44}, "mean_basin_volumes_Å3": {"Mg": 4.8, "Mn": 9.9, "Rh": 18.0, "Ga": 11.7}}, "ground_state": {"method": "r²SCAN", "program": "our DFT code", "energy_above_hull_meV_per_atom": 0, "magnetic_order": "antiferromagnetic"}, "run_times": {"this_property": ["Our DFT code, r²SCAN single point with Bader charges (16 atoms, 384 k-points, spin-polarised): 36 s on 16 vCPUs (AMD EPYC)."]}}